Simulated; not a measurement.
{"formula": "YCu2Si2", "space_group": "I4/mmm", "property": "phonon spectrum", "method": {"name": "harmonic phonons by finite displacements in r²SCAN", "program": "The DFT code for the forces and phonopy 4.13 for the interpolation, with our own scripts for the force constants and sums", "known_error": "In our tests on crystals that r²SCAN makes metals without moments, the entropy at 298 K was typically 2% from the measured one and at worst 13% too low (13 crystals), the highest optical frequency at Γ, without any longitudinal shift, typically 4% and at worst 14% (14), and the zone's boundary wasn't tested."}, "notes": ["The force constants are from frozen waves at 10 distinct wavevectors, on a superlattice that is at least 11 Å across.", "The electrons are smeared by 0.15 eV, which weakens any anomaly that comes from the Fermi surface.", "The sums over the modes are given whether or not the crystal survives to each temperature, and leave out anharmonicity, thermal expansion and the electrons' part.", "The k-points can move a metal's low modes far: in our tests a denser mesh raised one by half in one metal, and made a large imaginary one real in another.", "An instability that the Fermi surface causes between the calculated wavevectors could be missed, as could a weak one to a uniform strain.", "The Debye temperature is that of a Debye spectrum with the same mean frequency, and can lie far from the usual one, which rests on the sound waves.", "The dispersion's lines are in the reciprocal axes of the conventional cell, and run from Γ up to the wave that doubles the primitive cell. A point with * is interpolated, which is least sure for the lowest branches, and can make a real mode imaginary.", "Wavevectors q are in the reciprocal axes of the conventional cell."], "structure": {"cell": {"a": 3.963, "c": 9.922}, "sites": [["Y", "2a", 0, 0, 0], ["Cu", "4d", 0, 0.5, 0.25], ["Si", "4e", 0, 0, 0.3816]], "relaxed_in": "r²SCAN", "starting_structure": "a calculated one from the Materials Project"}, "values": {"has_imaginary_modes": false, "highest_frequency_cm-1": 448, "optical_frequencies_at_gamma_cm-1": [119, 119, 152, 155, 160, 160, 284, 307, 307, 328, 328, 448], "frequencies_at_zone_boundary_cm-1": {"q = (0, 0, 1)": [97, 97, 107, 107, 135, 149, 149, 163, 169, 299, 307, 307, 323, 323, 416], "q = (1/2, 0, 1/2)": [105, 109, 115, 119, 144, 154, 161, 168, 180, 292, 316, 320, 329, 346, 433], "q = (1/2, 1/2, 0)": [114, 127, 145, 147, 155, 159, 161, 161, 165, 296, 329, 332, 336, 352, 441]}, "dispersion_cm-1": {"(ζ, 0, 0)": {"ζ = 0": [0, 0, 0, 119, 119, 152, 155, 160, 160, 284, 307, 307, 328, 328, 448], "ζ = 1/4*": [69, 78, 112, 117, 136, 149, 150, 160, 165, 285, 309, 315, 324, 337, 445], "ζ = 1/2": [107, 107, 111, 135, 139, 153, 163, 166, 177, 291, 317, 320, 327, 346, 437], "ζ = 3/4*": [97, 106, 108, 128, 147, 150, 155, 167, 173, 295, 313, 323, 325, 325, 423], "ζ = 1": [97, 97, 107, 107, 135, 149, 149, 163, 169, 299, 307, 307, 323, 323, 416]}, "(ζ, ζ, 0)": {"ζ = 0": [0, 0, 0, 119, 119, 152, 155, 160, 160, 284, 307, 307, 328, 328, 448], "ζ = 1/8*": [55, 56, 85, 124, 126, 149, 151, 159, 164, 284, 310, 310, 327, 331, 447], "ζ = 1/4": [98, 100, 126, 137, 143, 147, 149, 160, 167, 286, 318, 318, 331, 334, 443], "ζ = 3/8*": [117, 121, 132, 149, 150, 152, 160, 166, 166, 292, 326, 330, 334, 344, 441], "ζ = 1/2": [114, 127, 145, 147, 155, 159, 161, 161, 165, 296, 329, 332, 336, 352, 441]}, "(0, 0, ζ)": {"ζ = 0": [0, 0, 0, 119, 119, 152, 155, 160, 160, 284, 307, 307, 328, 328, 448], "ζ = 1/4*": [34, 34, 50, 119, 119, 157, 158, 159, 159, 286, 308, 308, 327, 327, 445], "ζ = 1/2": [63, 63, 92, 117, 117, 157, 157, 164, 165, 290, 310, 310, 326, 326, 435], "ζ = 3/4*": [86, 86, 112, 112, 123, 152, 152, 166, 168, 296, 308, 308, 324, 324, 422], "ζ = 1": [97, 97, 107, 107, 135, 149, 149, 163, 169, 299, 307, 307, 323, 323, 416]}}, "density_of_states": {"bin_width_cm-1": 25, "percent_of_modes": [0, 0, 1, 4, 12, 17, 25, 1, 0, 0, 0, 7, 12, 15, 0, 0, 0, 6]}, "mean_frequency_cm-1": 219, "mean_frequency_by_element_cm-1": {"Y": 148, "Cu": 156, "Si": 316}, "debye_temperature_of_the_mean_frequency_K": 419, "widest_gap_cm-1": 104, "branch_groups": [{"branches": 9, "range_cm-1": [0, 180], "kinetic_energy_percent": {"Cu": 60, "Y": 33}}, {"branches": 1, "range_cm-1": [284, 299], "kinetic_energy_percent": {"Si": 81, "Cu": 19}}, {"branches": 4, "range_cm-1": [307, 352], "kinetic_energy_percent": {"Si": 88, "Cu": 10}}, {"branches": 1, "range_cm-1": [416, 448], "kinetic_energy_percent": {"Si": 98}}], "zero_point_energy_meV_per_atom": 40.7, "vibrational_free_energy_meV_per_atom": {"50 K": 40, "100 K": 38, "200 K": 24, "298 K": -1, "600 K": -116, "1000 K": -328}, "vibrational_entropy_J_per_K_mol_atoms": {"50 K": 1.8, "100 K": 7.8, "200 K": 19.4, "298 K": 27.9, "600 K": 44.3, "1000 K": 56.8}, "isochoric_heat_capacity_J_per_K_mol_atoms": {"50 K": 4.9, "100 K": 12.8, "200 K": 20.0, "298 K": 22.4, "600 K": 24.3, "1000 K": 24.7}, "isochoric_specific_heat_at_298_K_J_per_g_K": 0.412, "mean_on_site_force_constant_N_per_m": {"Y": 122, "Cu": 105, "Si": 177}, "rms_displacement_along_one_axis_at_298_K_Å": {"Y": 0.07, "Cu": 0.082, "Si": 0.072}, "rms_displacement_along_one_axis_at_0_K_Å": {"Y": 0.037, "Cu": 0.044, "Si": 0.047}, "rms_displacement_by_axis_at_298_K_Å": {"Y": {"c": 0.077, "perpendicular to c": 0.066}, "Cu": {"c": 0.078, "perpendicular to c": 0.083}, "Si": {"c": 0.07, "perpendicular to c": 0.073}}}, "ground_state": {"method": "r²SCAN", "program": "dft", "energy_above_hull_meV_per_atom": 0, "magnetic_order": "none"}, "notes_on_the_results": {"notes": ["The zone's boundary is listed only where a wave doubles the cell. The softest mode there has 49% of its kinetic energy on Cu, 30% on Y and 21% on Si, and moves the atoms mostly perpendicular to c."]}, "run_times": {"this_property": ["r²SCAN single point (5 atoms, 2,048 k-points): 13 s on 4 vCPUs (AMD EPYC).", "r²SCAN single point, 35 runs: from 14 s (5 atoms, 2,048 k-points) to 94 s (20 atoms, 512 k-points) on 16 vCPUs (AMD EPYC), summing to 33 min.", "phonopy, phonon spectrum and thermal properties from given force constants (5 atoms): 2 s on 4 vCPUs (AMD EPYC).", "phonopy, phonon density of states from given force constants (5 atoms): 2 s on 4 vCPUs (AMD EPYC).", "phonopy, phonon dispersion from given force constants (5 atoms): 1 s on 4 vCPUs (AMD EPYC).", "Together these used 8.9 vCPU-hours."]}}